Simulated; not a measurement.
{"material": "amorphous B₆₄H₁₆Si₁₂C₈ at 2.343 g/cm³", "family": "covalent amorphous films", "design": {"base": "B", "second": "H", "second_percent": 16, "third": "C", "third_percent": 8, "fourth": "Si", "fourth_percent": 12, "packing": 101}, "nominal_atomic_percent": {"B": 64.0, "C": 8.0, "H": 16.0, "Si": 12.0}, "method": "Learned potentials (NEPs) cooled 6 melts of about 112 atoms (starting temperature 2400 to 3100 K) at 5.4 to 22 K/ps, at the design's density. Of several coolings of each, the amorphous one of lowest energy was annealed by the learned potential PET-MAD. The amorphous ones were 6 from NEP89. r²SCAN+rVV10 then relaxed each glass's atoms at 0 K. Springs hindered gas molecules from forming while it was hot, and where there is Si they also hinder any O from bonding to C or H. The density is an input. So fast a quench leaves far more dangling bonds than a real film has, and the composition may really crystallise or unmix. VASP then calculated the cells in r²SCAN+rVV10 at one k-point, without spin. A cell counts as relaxed if no force is over 0.15 eV/Å. A learned potential proposes how the ions follow a strain or a field, and directions in which it slides are pinned. That can leave one cell's modulus a fifth too high. The moduli are Voigt's averages, an upper bound. Neighbours are counted within 0.4 Å of the sum of their covalent radii but not across four-membered rings, and their means are over the atoms other than hydrogen. The mean bond length averages each kind of bond's median, and leaves out bonds to hydrogen. The formation energy is from the elements' crystals and molecules, whose runs had their own cutoff and k-meshes, with no correction. The electrons' responses are plain r²SCAN's. The spectrum is of independent electrons on a finer mesh, with the empty bands raised by HSE06's shift. The index is at 633 nm, from ε∞ in a finite field, with that spectrum's dispersion. A defect's absorption can pull a cell's index below √ε∞.", "check_against_measurements": {"summary": "Against measurements on deposited films, at their measured densities, this method's mean error, and its root-mean-square error in a change, were: Young's modulus 15% high and 31% (9 cases, and 4 with no value); index 31% high and 76% (10 cases, and 7 with no value); dielectric constant κ 4% low and 23% (13 cases, and 1 with no value). Over amorphous materials of all sorts, they were 1% high and 2% for 50 bond lengths, and 1% high and 13% for 53 coordination numbers. The index did no better than predicting no change. No formation energy or thermal conductivity was compared.", "properties": {"Young's modulus": {"bar": "missed, with an error in a change of 31%, against a bar of 22% and 143% for predicting no change", "least_change_taken_as_resolved": "37%"}, "dielectric constant κ": {"bar": "missed, with an error in a change of 23%, against a bar of 15% and 40% for predicting no change", "least_change_taken_as_resolved": "27%"}, "mean bond length": {"bar": "missed, with an error in a change of 2.7% among films, against a bar of 2% and 22% for predicting no change", "least_change_taken_as_resolved": "4%"}, "mean coordination number": {"bar": "missed, with an error in a change of 13% (15% among films), against a bar of 10% and 69% for predicting no change", "least_change_taken_as_resolved": "17%"}}, "failed": {"refractive index": "an error in a change of 76%, against a bar of 3.5% and 18% for predicting no change"}}, "caution": "Some of these results are doubtful; see the notes after them.", "density_g_per_cm3": {"mean": 2.343, "standard_error": 0.0, "cells": 6}, "youngs_modulus_gpa": {"mean": 248.502, "standard_error": 9.058, "cells": 6}, "refractive_index": {"mean": 3.301, "standard_error": 0.12, "cells": 2}, "static_dielectric_constant": {"mean": 13.755, "standard_error": 0.211, "cells": 2}, "mean_coordination": {"mean": 5.363, "standard_error": 0.042, "cells": 6}, "mean_bond_length_angstrom": {"mean": 1.824, "standard_error": 0.003, "cells": 6}, "formation_energy_ev_per_atom": {"mean": 0.217, "standard_error": 0.018, "cells": 6}, "pressure_gpa": {"mean": 3.702, "standard_error": 0.525, "cells": 6}, "reuss_lower_bound_on_youngs_modulus_gpa": 240.222, "neighbours": {"B": {"B": {"number": 4.495, "median_distance_angstrom": 1.783}, "C": {"number": 0.359, "median_distance_angstrom": 1.606}, "H": {"number": 0.222, "median_distance_angstrom": 1.202}, "Si": {"number": 0.581, "median_distance_angstrom": 2.043}}, "C": {"B": {"number": 2.87, "median_distance_angstrom": 1.606}, "C": {"number": 0.222, "median_distance_angstrom": 1.528}, "H": {"number": 0.333, "median_distance_angstrom": 1.101}, "Si": {"number": 0.704, "median_distance_angstrom": 1.878}}, "H": {"B": {"number": 0.889, "median_distance_angstrom": 1.202}, "C": {"number": 0.167, "median_distance_angstrom": 1.101}, "Si": {"number": 0.157, "median_distance_angstrom": 1.68}}, "Si": {"B": {"number": 3.099, "median_distance_angstrom": 2.043}, "C": {"number": 0.469, "median_distance_angstrom": 1.878}, "H": {"number": 0.21, "median_distance_angstrom": 1.68}, "Si": {"number": 0.84, "median_distance_angstrom": 2.364}}}, "notes_on_the_results": {"remarks": ["Cell 1 gave no response to a field. The electrons didn't reach self-consistency.", "Cell 4 gave no response to a field. Its gap in r²SCAN is under 0.25 eV, which is too narrow for a finite field.", "Cell 2's response to a field is kept, but is doubtful. Its gap in r²SCAN is under 0.25 eV on the spectrum's finer mesh, and defect levels often inflate such a cell's ε∞, which here is 11.0.", "Where a cell's gap on that mesh is over 0.25 eV, ε∞ is 10.5.", "HSE06's highest filled and lowest empty levels at Γ, which may be a defect's, lie 0.36, 0.87, 1.19, 0.39 eV apart in the cells. It puts the six levels on each side of the gap 0.50 eV further apart, on average, than r²SCAN does.", "The cells' own indices are 3.179, 3.419.", "These cells' mean spectrum absorbs at the index's wavelength (α is about 200,000 cm⁻¹), so that figure is the real part."]}, "run_times": ["melt and quenches on learned NEPs in LAMMPS, and an anneal on PET-MAD-S 1.6, 6 runs (112 to 113 atoms): 10,174 to 10,470 s each on 4 vCPUs (AMD EPYC).", "r²SCAN+rVV10 relaxation in VASP, 6 runs (112 to 113 atoms): 394 to 1,111 s each on 16 vCPUs (AMD EPYC, Intel Xeon).", "r²SCAN response to a field in VASP, with no result, 2 runs: 45 to 1,455 s each on 16 vCPUs (AMD EPYC, Intel Xeon).", "r²SCAN+rVV10 elastic constants in VASP, 6 runs (112 to 113 atoms): 594 to 1,712 s each on 16 vCPUs (AMD EPYC, Intel Xeon).", "HSE06 levels in VASP, 4 runs (112 to 113 atoms): 44 to 62 s each on 16 vCPUs (AMD EPYC).", "r²SCAN optical spectrum in VASP, 4 runs (112 to 113 atoms): 221 to 286 s each on 16 vCPUs (AMD EPYC, Intel Xeon).", "r²SCAN response to a field in VASP, 2 runs (112 to 113 atoms): 422 to 734 s each on 16 vCPUs (AMD EPYC, Intel Xeon).", "r²SCAN+rVV10 force constants in VASP, 2 runs (112 to 113 atoms): 467 to 645 s each on 16 vCPUs (AMD EPYC)."]}